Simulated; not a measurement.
{"formula": "Na2UO4", "space_group": "Pbca", "property": "Bader charges", "method": {"name": "r²SCAN, with Bader's analysis of the density", "program": "our DFT code", "known_error": "In our tests on over 100 crystals, our DFT code's and VASP's mean charges of an element differed by 0.01 e in the median, and by about 0.3 e at most, in perchlorates, where our DFT code's match a calculation with all the electrons."}, "notes": ["Sites are numbered by element in the order of the structure's list, and are given only where an element's atoms differ by 0.05 e or more.", "A Bader charge is not an oxidation state: in a salt it's usually smaller, and in an alloy it also counts how the atoms share the space.", "Our own script averages the atoms' charges, and gives any maximum of the density on a bond between two like atoms of a non-metal or metalloid to those atoms.", "The values leave out spin–orbit coupling.", "The remaining notes are on the crystal's structure and ground state.", "A real form can lie above another if it is made at high pressure or temperature. DFT can also misrank two forms, as r²SCAN puts rutile above anatase, and hcp Co above bcc.", "Where empty 5f levels set the gap, that in r²SCAN can be far narrower than a hybrid functional's, and we haven't tested it against measurement.", "With spin–orbit coupling a gap in r²SCAN is usually too narrow, so it needn't be nearer the real one than the gap without."], "caution": "The crystal's structure or ground state is in some doubt; see the notes after the results.", "structure": {"cell": {"a": 5.772, "b": 5.962, "c": 11.674}, "sites": [["Na", "8c", 0.0042, 0.0585, 0.3349], ["U", "4a", 0, 0, 0], ["O", "8c", 0.1141, 0.5401, 0.653], ["O", "8c", 0.2017, 0.7076, 0.9507]], "relaxed_in": "r²SCAN", "starting_structure": "a calculated one from the Materials Project"}, "values": {"mean_charges_e": {"Na": 0.89, "U": 2.97, "O": -1.19}, "charges_of_unlike_sites_e": {"O1": -1.14, "O2": -1.23}, "mean_basin_volumes_Å3": {"Na": 8.8, "U": 14.4, "O": 17.1}}, "ground_state": {"method": "r²SCAN", "program": "our DFT code", "energy_above_hull_meV_per_atom": 18, "magnetic_order": "none"}, "notes_on_the_results": {"notes": ["The remaining notes are on the crystal's structure and ground state.", "The crystal lies 18 meV per atom above another structure of this formula, one from the Materials Project in space group Pbam."]}, "run_times": {"this_property": ["Our DFT code, r²SCAN single point with Bader charges (28 atoms, 100 k-points): 32 s on 16 vCPUs (AMD EPYC)."]}}